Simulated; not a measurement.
{"property": "hyperfine couplings of a paramagnetic defect, as ESR and ENDOR would see them", "host": "wurtzite GaN", "formula": "GaN", "defect": "B on a site of Ga next to Mn on a site of Ga", "symbol": "B_Ga–Mn_Ga", "charge": 1, "spin_S": "3/2", "method": "Every coupling is calculated by DFT, and not measured, in the plane-wave PAW program VASP 6.6.1 (a patched build), with the tensors as in Szász, Hornos, Marsman and Gali (Phys. Rev. B 88, 075202). Each is under its method's name: the screened hybrid HSE06; DD-PBE0, an unscreened hybrid with a share of 1/ε∞ = 0.184 of exact exchange (with ε∞ from r²SCAN in our DFT code); the meta-GGA r²SCAN; or the GGA PBEsol. With less exact exchange a trapped carrier tends to spread further. The cell has 156 sites, on r²SCAN's lattice from our DFT code, with the Γ point alone, a cutoff of 405 eV and the PAW files B, Ga_d_GW, Mn_pv and N. The starting structure and the spin came from an earlier search over sites, shapes and spins, in r²SCAN and HSE06 in our DFT code. HSE06 relaxed it at that spin, aiming at forces under 0.05 eV/Å. Each method was then made self-consistent at that one structure and spin, from HSE06's orbitals. To show the one k-point's error, which is probably smaller in the hybrids, PBEsol was also run on a 2×2×2 Monkhorst–Pack mesh. The contact term includes VASP's perturbative term for the core's polarisation at B, Mn and N, which VASP finds with a GGA's potential in every method. It leaves out the frozen core's polarisation at Ga. No zero-field splitting is given, since this method can't give one for spins on heavier atoms or on separate anions. The calculation is scalar-relativistic, with no spin–orbit coupling, and so has no g shift and no orbital term. It has no vibrations either. Nuclear spins, moments and abundances are from EasySpin's table, after Stone (IAEA INDC(NDS)-0658 and 0650).", "lab_check": "For transition-metal guests' own nuclei, the method missed its check against 28 measured couplings: HSE06's median error in a coupling's size was 39%, with 8 within 30%. DD-PBE0's was 39%, r²SCAN's 51% and PBEsol's 48%. Even the 16 d³ and d⁵ ions of V to Fe, which have little orbital moment, were all too small in size in HSE06, by 30 to 57%. The 5 d⁷ and d⁸ ions of Co, Ni and Cu, whose orbital term is left out, were all too large, by 15 to 216%. For nuclei other than transition-metal guests' own, the method passed its check against 73 measured couplings of 45 centres: HSE06's median error in a coupling's size was 7%, with 65 within 30%. DD-PBE0's was 7%, r²SCAN's 10% and PBEsol's 19%. HSE06's median error in 16 measured quadrupole couplings' sizes was 8%, and 58 of 71 centres had the point group of their source's model. Signs weren't checked, and many of the measured values were read from abstracts or from others' tables. Another 8 measured centres have no finished calculation.", "known_error": "In tests in HSE06 on a few centres, the largest coupling of the atom with the most spin changed by up to 7% in a cell twice as large (5 centres, in SiC, AlN, Si₃N₄ and HfO₂), by up to 3% with a higher cutoff and finer grids (9 centres), and by under 1% when relaxed further (10). In the first two of those tests, weaker couplings changed by up to 11% and 6%. All of those were at the Γ point. For five more centres in smaller cells of InGaZnO₄, In₂O₃ and ZnO, three of them at a mean-value point, the higher cutoff and finer grids changed none by over 4%. In narrower gaps the spin reaches further, and the errors are larger: for Se⁺ in Si, in PBEsol, 512 sites on a mesh changed the nearest Si's coupling by about 20%, and a weaker one by over a factor of two. Each PAW file was tested on a few small radicals or free ions, against all-electron X2C in PySCF in the same functional, with the coupling's operator by our own code. Each isotope below has VASP's error in a for the worst test with s-like spin, and for the worst with pure p or d spin, whose a comes from polarisation alone, where there was such a test. Those errors are percentages of the all-electron HSE06 value, and a positive one lies on the side away from zero. With p or d spin, much of r²SCAN's and PBEsol's difference from HSE06 in a is this error in the core's treatment, so b and the atoms' spins compare the functionals more fairly. The field gradients weren't tested in that way. Quadrupole couplings of B, Zn, Ga, Ge and In may be somewhat off. Searching 61 defects again, with three times the random moves, found a lower state at 7 of their 183 stable charges (4%).", "definitions": "Couplings are for H = S·A·I, with the state's whole spin S, and include the sign of the isotope's magnetic moment. The isotropic part a is the contact term. The axial part b is half of the dipolar principal value of largest size, so an axial tensor has a + 2b along its axis and a − b across it. At g = 2, 28.0 MHz splits a line by 1 mT. Vzz is the electric field gradient's principal value of largest size, and η is |Vxx − Vyy|/|Vzz|. In the methods other than HSE06, b and Vzz are from the principal values whose axes lie nearest to HSE06's. An atom's spin is the net spin, in electrons, of all the space that is nearer to it than to any other atom, so a vacancy's is shared among its neighbours. The parts by angular momentum are those within its PAW sphere, which misses much of a diffuse orbital and can take in some of a neighbour's. Places are in Å from the defect's middle. They and the axes are in the Cartesian frame of the primitive cell below. A small v is a vacancy.", "notes": ["Spin lies in the d shell of Mn. Except in high-spin d⁵ and octahedral d³, the missing orbital term can change its couplings by up to a factor of three, or even their sign."], "structure_in_HSE06": {"in_words": "One B lies on a 4-fold site of Ga, with 4 N at 1.65 to 1.67 Å. One Mn lies on a 4-fold site of Ga, with 4 N at 1.87 to 1.94 Å. Those two atoms are 3.15 Å apart.", "atoms_as_element_x_y_z_spin": ["B -0.76 -1.38 0.03 0.02", "Mn 0.76 1.38 -0.03 3.17", "N -2.12 -2.13 -0.53 0.00", "N 0.59 -2.14 -0.53 0.00", "N -0.70 0.19 -0.49 -0.04", "N -0.76 -1.35 1.70 0.00", "N 2.34 0.55 -0.59 -0.11", "N 0.82 1.43 1.85 -0.11", "N 0.86 3.23 -0.59 0.02"]}, "spin_on_all_atoms_by_element": {"HSE06": {"B": 0.02, "Ga": 0.09, "Mn": 3.17, "N": -0.27}, "DD-PBE0": {"B": 0.02, "Ga": 0.09, "Mn": 3.04, "N": -0.15}, "r²SCAN": {"B": 0.02, "Ga": 0.1, "Mn": 2.93, "N": -0.05}, "PBEsol": {"B": 0.02, "Ga": 0.12, "Mn": 2.73, "N": 0.13}, "PBEsol on the mesh": {"B": 0.02, "Ga": 0.12, "Mn": 2.73, "N": 0.13}}, "isotopes": {"⁵⁵Mn": {"I": "5/2", "γ/2π_MHz/T": 10.529, "Q_barn": 0.33, "natural_abundance_percent": 100.0, "tests_on_radicals": {"with pure d spin": {"all_electron_a_in_HSE06_MHz": -291, "VASP's_error_percent": {"HSE06": -9, "r²SCAN": 13, "PBEsol": 0}}}}, "¹¹B": {"I": "3/2", "γ/2π_MHz/T": 13.663, "Q_barn": 0.04059, "natural_abundance_percent": 80.1, "tests_on_radicals": {"with s-like spin": {"all_electron_a_in_HSE06_MHz": 375, "VASP's_error_percent": {"HSE06": 1, "r²SCAN": 2, "PBEsol": 4}}, "with pure p spin": {"all_electron_a_in_HSE06_MHz": -22.0, "VASP's_error_percent": {"HSE06": 99, "r²SCAN": -81, "PBEsol": 5}}, "VASP's_error_in_b_in_HSE06_percent": 2}}, "⁶⁹Ga": {"I": "3/2", "γ/2π_MHz/T": 10.248, "Q_barn": 0.171, "natural_abundance_percent": 60.108, "tests_on_radicals": {"with s-like spin": {"all_electron_a_in_HSE06_MHz": 1783, "VASP's_error_percent": {"HSE06": -1, "r²SCAN": -3, "PBEsol": 0}}, "with pure p spin": {"all_electron_a_in_HSE06_MHz": -310, "VASP's_error_percent": {"HSE06": 22, "r²SCAN": 31, "PBEsol": 5}}, "VASP's_error_in_b_in_HSE06_percent": -2}}, "¹⁴N": {"I": "1", "γ/2π_MHz/T": 3.078, "Q_barn": 0.02044, "natural_abundance_percent": 99.632, "tests_on_radicals": {"with s-like spin": {"all_electron_a_in_HSE06_MHz": 127, "VASP's_error_percent": {"HSE06": 2, "r²SCAN": 13, "PBEsol": 5}}, "with pure p spin": {"all_electron_a_in_HSE06_MHz": 26.2, "VASP's_error_percent": {"HSE06": 6, "r²SCAN": 67, "PBEsol": 22}}, "VASP's_error_in_b_in_HSE06_percent": 3}}}, "about_the_shells": "No symmetry was imposed on the runs. The approximate point group has those of the crystal's operations that keep the nearby atoms within 0.07 Å (0.2 Å in a flexible network, if its bonds match), and the main spins and their couplings within 15%, in HSE06 or on a mesh if one was run. Spins and tensors are averaged over it, since the supercell and its k-point often have less symmetry than the defect. Where they split like nuclei by more than that, the group found is too low. A shell is the nuclei of one element that lie about as far from the defect's middle and whose principal values match within about 5% of the largest, by symmetry or by chance. Its values are their mean, and its place, neighbours and axis are those of one of them. Only the defect's own atoms, those with the most spin and the most strongly coupled are given, and none that lies nearly as close to the defect's image in the next cell. The values are for one frozen structure, whose spin can be gathered on fewer atoms than ESR finds. A real centre that hops or tunnels between like distortions shows their average, and one on another of the host's sites may differ.", "approximate_point_group": "C1", "shells": [{"nucleus": "⁵⁵Mn", "count": 1, "role": "the defect's own and the one with the most spin in HSE06", "place_Å": "0.76 1.38 -0.03", "neighbours": "4 N at 1.87 to 1.94 Å", "spin_on_each_atom": {"HSE06": 3.165, "DD-PBE0": 3.042, "r²SCAN": 2.933, "PBEsol": 2.733, "PBEsol on the mesh": 2.725}, "spin_in_its_sphere_in_HSE06": {"s": 0.024, "p": 0.022, "d": 3.066}, "isotropic_a_MHz": {"HSE06": -80.8, "DD-PBE0": -83.5, "r²SCAN": -62.5, "PBEsol": -81.8, "PBEsol on the mesh": -81.4}, "core's_part_of_a_in_HSE06_MHz": -261, "axial_b_MHz": {"HSE06": -23.5, "DD-PBE0": -23.8, "r²SCAN": -22.1, "PBEsol": -23.9, "PBEsol on the mesh": -24.0}, "principal_values_in_HSE06_MHz": [-128, -68.2, -46.3], "axis_of_b_in_HSE06": "-0.48 0.30 0.82", "quadrupole_coupling_eQVzz/h_MHz": {"HSE06": -76.1, "DD-PBE0": -75.2, "r²SCAN": -71.6, "PBEsol": -71.5, "PBEsol on the mesh": -72.0}, "η_in_HSE06": 0.6}, {"nucleus": "¹¹B", "count": 1, "role": "the defect's own", "place_Å": "-0.76 -1.38 0.03", "from_the_nearest_atom_with_the_most_spin_Å": 3.15, "neighbours": "4 N at 1.65 to 1.67 Å", "spin_on_each_atom": {"HSE06": 0.016, "DD-PBE0": 0.017, "r²SCAN": 0.018, "PBEsol": 0.018, "PBEsol on the mesh": 0.018}, "spin_in_its_sphere_in_HSE06": {"s": 0.003, "p": 0.01}, "isotropic_a_MHz": {"HSE06": 5.21, "DD-PBE0": 5.22, "r²SCAN": 6.12, "PBEsol": 5.49, "PBEsol on the mesh": 5.97}, "core's_part_of_a_in_HSE06_MHz": -0.41, "axial_b_MHz": {"HSE06": 1.01, "DD-PBE0": 1.02, "r²SCAN": 1.03, "PBEsol": 1.02, "PBEsol on the mesh": 1.01}, "principal_values_in_HSE06_MHz": [7.23, 4.35, 4.05], "axis_of_b_in_HSE06": "0.33 0.93 -0.13", "quadrupole_coupling_eQVzz/h_MHz": {"HSE06": 0.2, "DD-PBE0": 0.19, "r²SCAN": 0.18, "PBEsol": 0.17, "PBEsol on the mesh": 0.17}, "η_in_HSE06": 0.72}, {"nucleus": "⁶⁹Ga", "count": 1, "place_Å": "2.31 -1.34 0.03", "from_the_nearest_atom_with_the_most_spin_Å": 3.12, "neighbours": "4 N at 1.94 to 1.98 Å", "spin_on_each_atom": {"HSE06": 0.011, "DD-PBE0": 0.011, "r²SCAN": 0.012, "PBEsol": 0.014, "PBEsol on the mesh": 0.014}, "spin_in_its_sphere_in_HSE06": {"s": 0.004, "p": 0.007}, "isotropic_a_MHz": {"HSE06": 27.1, "DD-PBE0": 26.9, "r²SCAN": 29.8, "PBEsol": 30.5, "PBEsol on the mesh": 32.8}, "axial_b_MHz": {"HSE06": 1.55, "DD-PBE0": 1.64, "r²SCAN": 1.73, "PBEsol": 1.94, "PBEsol on the mesh": 1.92}, "principal_values_in_HSE06_MHz": [30.2, 25.8, 25.3], "axis_of_b_in_HSE06": "-0.09 0.94 -0.34", "quadrupole_coupling_eQVzz/h_MHz": {"HSE06": 12.2, "DD-PBE0": 12.1, "r²SCAN": 11.6, "PBEsol": 11.8, "PBEsol on the mesh": 11.7}, "η_in_HSE06": 0.37}, {"nucleus": "⁶⁹Ga", "count": 1, "place_Å": "4.01 1.46 0.02", "from_the_nearest_atom_with_the_most_spin_Å": 3.25, "neighbours": "4 N at 1.93 to 2.00 Å", "spin_on_each_atom": {"HSE06": 0.009, "DD-PBE0": 0.01, "r²SCAN": 0.011, "PBEsol": 0.013, "PBEsol on the mesh": 0.013}, "spin_in_its_sphere_in_HSE06": {"s": 0.004, "p": 0.007, "d": -0.001}, "isotropic_a_MHz": {"HSE06": 25.6, "DD-PBE0": 25.6, "r²SCAN": 29.1, "PBEsol": 29.7, "PBEsol on the mesh": 29.5}, "axial_b_MHz": {"HSE06": 1.46, "DD-PBE0": 1.59, "r²SCAN": 1.72, "PBEsol": 1.97, "PBEsol on the mesh": 1.92}, "principal_values_in_HSE06_MHz": [28.5, 24.2, 24.0], "axis_of_b_in_HSE06": "0.89 0.35 0.29", "quadrupole_coupling_eQVzz/h_MHz": {"HSE06": 16.6, "DD-PBE0": 16.4, "r²SCAN": 15.7, "PBEsol": 15.7, "PBEsol on the mesh": 15.7}, "η_in_HSE06": 0.27}, {"nucleus": "⁶⁹Ga", "count": 1, "place_Å": "0.84 3.30 2.58", "from_the_nearest_atom_with_the_most_spin_Å": 3.24, "neighbours": "4 N at 1.93 to 2.01 Å", "spin_on_each_atom": {"HSE06": 0.009, "DD-PBE0": 0.009, "r²SCAN": 0.011, "PBEsol": 0.013, "PBEsol on the mesh": 0.013}, "spin_in_its_sphere_in_HSE06": {"s": 0.004, "p": 0.007}, "isotropic_a_MHz": {"HSE06": 21.6, "DD-PBE0": 21.4, "r²SCAN": 24.7, "PBEsol": 25.0, "PBEsol on the mesh": 26.0}, "axial_b_MHz": {"HSE06": 1.5, "DD-PBE0": 1.65, "r²SCAN": 1.81, "PBEsol": 2.13, "PBEsol on the mesh": 2.14}, "principal_values_in_HSE06_MHz": [24.6, 20.2, 20.0], "axis_of_b_in_HSE06": "-0.02 0.88 0.48", "quadrupole_coupling_eQVzz/h_MHz": {"HSE06": 16.8, "DD-PBE0": 16.6, "r²SCAN": 16.0, "PBEsol": 15.9, "PBEsol on the mesh": 15.9}, "η_in_HSE06": 0.49}, {"nucleus": "⁶⁹Ga", "count": 1, "place_Å": "-0.78 0.44 2.51", "from_the_nearest_atom_with_the_most_spin_Å": 3.11, "neighbours": "4 N at 1.93 to 2.00 Å", "spin_on_each_atom": {"HSE06": 0.008, "DD-PBE0": 0.009, "r²SCAN": 0.01, "PBEsol": 0.011, "PBEsol on the mesh": 0.011}, "spin_in_its_sphere_in_HSE06": {"s": 0.003, "p": 0.006}, "isotropic_a_MHz": {"HSE06": 20.3, "DD-PBE0": 19.5, "r²SCAN": 21.8, "PBEsol": 20.8, "PBEsol on the mesh": 21.8}, "axial_b_MHz": {"HSE06": 1.34, "DD-PBE0": 1.46, "r²SCAN": 1.59, "PBEsol": 1.84, "PBEsol on the mesh": 1.79}, "principal_values_in_HSE06_MHz": [23.0, 19.2, 18.7], "axis_of_b_in_HSE06": "0.79 0.44 -0.43", "quadrupole_coupling_eQVzz/h_MHz": {"HSE06": 15.2, "DD-PBE0": 15.1, "r²SCAN": 14.6, "PBEsol": 14.8, "PBEsol on the mesh": 14.8}, "η_in_HSE06": 0.54}, {"nucleus": "⁶⁹Ga", "count": 1, "place_Å": "2.41 0.52 -2.60", "from_the_nearest_atom_with_the_most_spin_Å": 3.17, "neighbours": "4 N at 1.93 to 2.01 Å", "spin_on_each_atom": {"HSE06": 0.006, "DD-PBE0": 0.006, "r²SCAN": 0.007, "PBEsol": 0.008, "PBEsol on the mesh": 0.008}, "spin_in_its_sphere_in_HSE06": {"s": 0.003, "p": 0.004, "d": -0.001}, "isotropic_a_MHz": {"HSE06": 19.9, "DD-PBE0": 19.1, "r²SCAN": 20.9, "PBEsol": 19.9, "PBEsol on the mesh": 20.0}, "axial_b_MHz": {"HSE06": 1.09, "DD-PBE0": 1.17, "r²SCAN": 1.28, "PBEsol": 1.45, "PBEsol on the mesh": 1.45}, "principal_values_in_HSE06_MHz": [22.1, 18.9, 18.7], "axis_of_b_in_HSE06": "-0.36 0.21 0.91", "quadrupole_coupling_eQVzz/h_MHz": {"HSE06": 22.7, "DD-PBE0": 22.5, "r²SCAN": 21.8, "PBEsol": 21.6, "PBEsol on the mesh": 21.7}, "η_in_HSE06": 0.04}, {"nucleus": "¹⁴N", "count": 1, "place_Å": "0.82 1.43 1.85", "from_the_nearest_atom_with_the_most_spin_Å": 1.88, "neighbours": "1 Mn at 1.88 Å and 3 Ga at 2.00 to 2.01 Å", "spin_on_each_atom": {"HSE06": -0.107, "DD-PBE0": -0.073, "r²SCAN": -0.043, "PBEsol": 0.0, "PBEsol on the mesh": -0.001}, "spin_in_its_sphere_in_HSE06": {"s": -0.006, "p": -0.092}, "isotropic_a_MHz": {"HSE06": -3.98, "DD-PBE0": -3.21, "r²SCAN": -2.09, "PBEsol": -1.96, "PBEsol on the mesh": -1.97}, "core's_part_of_a_in_HSE06_MHz": 2.15, "axial_b_MHz": {"HSE06": -2.57, "DD-PBE0": -2.19, "r²SCAN": -1.82, "PBEsol": -1.4, "PBEsol on the mesh": -1.42}, "principal_values_in_HSE06_MHz": [-9.12, -2.07, -0.76], "axis_of_b_in_HSE06": "-0.08 0.05 1.00", "quadrupole_coupling_eQVzz/h_MHz": {"HSE06": 1.5, "DD-PBE0": 1.35, "r²SCAN": 1.18, "PBEsol": 0.89, "PBEsol on the mesh": 0.9}, "η_in_HSE06": 0.25}], "agreement_between_methods": {"about": "Each is against HSE06. The overlap is 1 − Σ|s − s′|/Σ(|s| + |s′|) over all atoms, and is 1 where their spins are the same. The counts and the mean are over the shells above that have a principal value of 5 MHz or more in HSE06, and the mean is of the changes' sizes, in the principal value whose axis lies nearest to that of HSE06's largest.", "DD-PBE0": {"overlap_of_the_atoms'_spins": 0.96, "shells_with_the_same_sign_of_a": "8 of 8", "same_strongest_shell": true, "mean_change_in_the_largest_principal_value_percent": 3}, "r²SCAN": {"overlap_of_the_atoms'_spins": 0.93, "shells_with_the_same_sign_of_a": "8 of 8", "same_strongest_shell": true, "mean_change_in_the_largest_principal_value_percent": 15}, "PBEsol": {"overlap_of_the_atoms'_spins": 0.87, "shells_with_the_same_sign_of_a": "8 of 8", "same_strongest_shell": true, "mean_change_in_the_largest_principal_value_percent": 14}}, "host_crystal": {"space_group": "P6_3mc", "primitive_cell_Å": ["3.1839 0.0000 0.0000", "-1.5920 2.7574 0.0000", "0.0000 0.0000 5.1846"], "supercell_matrix": [[3, -1, 1], [-2, -3, 2], [1, -2, -2]], "nearest_image_Å": 12.6}, "run_times": ["a rough start in PBEsol or PBEsol+U, an HSE06 relaxation, and the couplings in HSE06 and then in the three other methods, and in PBEsol on a mesh, in VASP (156 atoms): 9,734 s on 32 vCPUs (Intel Xeon)."]}